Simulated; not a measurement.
{"formula": "La3Ru4Sn13", "space_group": "Pm-3n", "property": "Raman spectrum", "method": {"name": "harmonic modes at Γ, from force constants by perturbation theory in r²SCAN", "program": "The DFT code, with our own scripts for the modes and their symmetries", "known_error": "In our tests on 8 metals, half of 23 measured Raman lines were met within 2.1%, but three were 13 to 15% off."}, "notes": ["The lines' areas aren't calculated.", "The k-points can move a metal's low modes far: in our tests a denser mesh raised one by half in one metal, and made a large imaginary one real in another.", "The values leave out spin–orbit coupling."], "caution": "Some of these results are doubtful; see the notes after them.", "values": {"lines_allowed_by_symmetry": 14, "strongest_line_cm-1": null, "strongest_line_percent_of_area": null, "strongest_line_efficiency_1e-9_per_cm_per_sr": null, "total_efficiency_1e-9_per_cm_per_sr": null, "lines": [{"frequency_cm-1": 38, "symmetry": "Eg", "kinetic_energy_and_motion": "Sn 100%"}, {"frequency_cm-1": 53, "symmetry": "Eg", "kinetic_energy_and_motion": "Sn 89%"}, {"frequency_cm-1": 58, "symmetry": "T2g", "kinetic_energy_and_motion": "Sn 76%, Ru 24%"}, {"frequency_cm-1": 65, "symmetry": "T2g", "kinetic_energy_and_motion": "Sn 65%, La 32%"}, {"frequency_cm-1": 75, "symmetry": "Eg", "kinetic_energy_and_motion": "La 84%, Sn 15%"}, {"frequency_cm-1": 83, "symmetry": "T2g", "kinetic_energy_and_motion": "Sn 54%, La 27%, Ru 19%"}, {"frequency_cm-1": 93, "symmetry": "A1g", "kinetic_energy_and_motion": "Sn 100%"}, {"frequency_cm-1": 121, "symmetry": "T2g", "kinetic_energy_and_motion": "Sn 65%, La 32%"}, {"frequency_cm-1": 130, "symmetry": "Eg", "kinetic_energy_and_motion": "Sn 78%, Ru 22%"}, {"frequency_cm-1": 141, "symmetry": "Eg", "kinetic_energy_and_motion": "Sn 92%"}, {"frequency_cm-1": 148, "symmetry": "A1g", "kinetic_energy_and_motion": "Sn 100%"}, {"frequency_cm-1": 176, "symmetry": "T2g", "kinetic_energy_and_motion": "Sn 90%"}, {"frequency_cm-1": 181, "symmetry": "Eg", "kinetic_energy_and_motion": "Ru 74%, Sn 26%"}, {"frequency_cm-1": 206, "symmetry": "T2g", "kinetic_energy_and_motion": "Ru 50%, Sn 50%"}], "optical_modes_by_where_symmetry_allows_them": {"Raman": "2A1g + 6Eg + 6T2g", "infrared": "9T1u", "neither Raman nor infrared": "A1u + 4A2g + 2A2u + 3Eu + 7T1g + 8T2u"}}, "structure": {"cell": {"a": 9.832}, "sites": [["La", "6c", 0.25, 0, 0.5], ["Ru", "8e", 0.25, 0.25, 0.25], ["Sn", "2a", 0, 0, 0], ["Sn", "24k", 0, 0.1546, 0.2987]], "relaxed_in": "r²SCAN", "starting_structure": "a calculated one from the Materials Project"}, "ground_state": {"method": "r²SCAN", "program": "dft", "energy_above_hull_meV_per_atom": 0, "magnetic_order": "none"}, "notes_on_the_results": {"notes": ["In r²SCAN the crystal has no gap, so any laser would be in resonance.", "Its harmonic spectrum, by frozen waves, has a mode of 29i cm⁻¹ at M, so the crystal may distort at 0 K, and all of this is for the undistorted structure."]}, "run_times": {"this_property": ["r²SCAN DFPT Γ-point phonons with their ground state (40 atoms, 5×5×5 k-mesh): 2.9 h on 32 vCPUs (Intel Xeon)."]}}